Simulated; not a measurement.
{"formula": "TaNb2Si2", "space_group": "P4/mbm", "property": "plasma frequency and Fermi velocity", "method": {"name": "r²SCAN", "program": "The DFT code and BoltzTraP2 26.3.1", "known_error": "In our tests on 28 metals, its plasma frequencies missed the measured ones by 13% in the median and were mostly too high, most of all in the magnets Fe and FeSn, at 1.7 and 2.6 times the measured."}, "notes": ["BoltzTraP2 interpolated the bands from 140 irreducible k-points. The sums over the Fermi surface are at 300 K, without spin–orbit coupling. The plasma frequency is Drude's, unscreened. All electrons are taken to have one mean free path λ, which isn't calculated. Correlations that make electrons heavier are left out."], "structure": {"cell": {"a": 6.711, "c": 3.499}, "sites": [["Ta", "2a", 0, 0, 0], ["Nb", "4h", 0.1721, 0.6721, 0.5], ["Si", "4g", 0.3726, 0.8726, 0]], "relaxed_in": "r²SCAN", "starting_structure": "a calculated one from the Alexandria database"}, "values": {"plasma_frequency_eV": 4.08, "rms_fermi_velocity_1e5_m_per_s": 4.09, "resistivity_times_mean_free_path_1e-16_ohm_m2": 13.4, "lowest_plasma_frequency_eV": 3.26, "highest_plasma_frequency_eV": 4.43, "resistivity_times_mean_free_path_along_best_axis_1e-16_ohm_m2": 12.1, "resistivity_times_mean_free_path_along_worst_axis_1e-16_ohm_m2": 17.0}, "ground_state": {"method": "r²SCAN", "program": "dft", "energy_above_hull_meV_per_atom": 13, "magnetic_order": "none"}, "notes_on_the_results": {"notes": ["The plasma frequency is 4.43 eV in the ab plane and 3.26 along c, with a root mean square of 4.08. On their own k-mesh, these sums have 0.60 states per eV and atom at the Fermi level.", "The resistivity times λ is 12.1 × 10⁻¹⁶ Ω m² in the ab plane and 17.0 along c, with a harmonic mean of 13.4."]}, "run_times": {"this_property": ["r²SCAN single point with band energies (10 atoms, 300 k-points, bands at 60 k-points): 16 s on 4 vCPUs (AMD EPYC).", "r²SCAN single point with band energies, 2 runs (10 atoms, 300 k-points): 10 s (bands at 320 k-points) and 13 s (bands at 140 k-points) on 16 vCPUs (AMD EPYC).", "BoltzTraP2, band interpolation and Boltzmann transport, 2 runs (10 atoms): 4 s (6 bands, 60 irreducible k-points) and 4 s (7 bands, 140 irreducible k-points) on 4 vCPUs (AMD EPYC).", "Together these used 7.7 vCPU-minutes."]}}